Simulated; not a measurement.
{"formula": "Ag2HgGeTeS3", "space_group": "Cm", "property": "dielectric response", "method": {"name": "r²SCAN perturbation theory for the field, and r²SCAN+rVV10 finite displacements for the vibrations, at 0 K", "program": "dft"}, "notes": ["The indices and the reflectance, at normal incidence, hold well below the gap and above the vibrations, and the polarisability is by Clausius and Mossotti's relation. A single permittivity is a mean over directions, and the single index and the reflectance follow from the mean electronic permittivity. The principal indices are listed lowest first, and the birefringence is their spread.", "Tensors have x along a and y in the plane of a and b, and a Born tensor is that of the atom at its site's listed position, with a row for each direction of the field. An element's sites are numbered in the structure's order.", "The listed frequencies are harmonic, at Γ and transverse, with each degenerate set given once. Stability away from Γ wasn't calculated.", "The static permittivity is for a cell that keeps its shape, so it leaves out any part from a piezoelectric strain.", "The values leave out spin–orbit coupling.", "The remaining notes are on the crystal's structure and ground state.", "r²SCAN+rVV10 puts Cu's and Ag's filled d levels too high, so such a compound's gap is typically 0.6 to 1.1 eV too narrow, and can close."], "caution": "Some of these results are doubtful; see the notes after them.", "structure": {"cell": {"a": 8.299, "b": 7.956, "c": 7.139, "beta": 124.1}, "sites": [["Ag", "4b", 0, 0.1998, 0], ["Hg", "2a", 0.4423, 0, 0.477], ["Ge", "2a", 0.9406, 0, 0.4612], ["Te", "2a", 0.3139, 0, 0.7557], ["S", "2a", 0.8216, 0, 0.6726], ["S", "4b", 0.3535, 0.2756, 0.2332]], "relaxed_in": "r²SCAN+rVV10", "starting_structure": "a calculated one from the Open Quantum Materials Database"}, "values": {"static_permittivity": 15.2, "electronic_permittivity": 9.04, "ionic_permittivity": 6.18, "refractive_index": 3.01, "principal_refractive_indices": [2.981, 2.984, 3.054], "birefringence": 0.073, "reflectance_below_the_gap": 0.251, "electronic_polarisability_Å3_per_formula_unit": 33.9, "static_permittivity_tensor": [[14.6, 0, 1.2], [0, 18.8, 0], [1.2, 0, 12.2]], "electronic_permittivity_tensor": [[9.3, 0, 0.11], [0, 8.9, 0], [0.11, 0, 8.92]], "born_charges_e": [{"site": "Ag", "mean": 1.11, "tensor": [[1.13, 0.15, -0.06], [-0.12, 1.0, 0.03], [0.06, 0.08, 1.21]]}, {"site": "Hg", "mean": 2.69, "tensor": [[3.06, 0, -0.16], [0, 3.04, 0], [0.02, 0, 1.96]]}, {"site": "Ge", "mean": 2.93, "tensor": [[3.05, 0, 0.18], [0, 3.1, 0], [-0.29, 0, 2.62]]}, {"site": "Te", "mean": -1.22, "tensor": [[-1.94, 0, -0.19], [0, -0.45, 0], [-0.13, 0, -1.27]]}, {"site": "S1", "mean": -2.11, "tensor": [[-3.48, 0, 0.51], [0, -1.15, 0], [0.27, 0, -1.7]]}, {"site": "S2", "mean": -2.26, "tensor": [[-1.48, -0.28, -0.11], [-0.04, -3.27, -0.45], [0, -0.27, -2.01]]}], "infrared_active_frequencies_cm-1": [15, 31, 42, 43, 63, 64, 98, 102, 128, 134, 154, 198, 205, 216, 225, 246, 265, 267, 341, 344, 377], "permittivity_that_each_adds": [0.86, 0.79, 0.63, 0.11, 0.09, 0.14, 0.21, 0.76, 0.54, 0.07, 0.01, 0.18, 0.02, 0.25, 0.3, 0.2, 0.04, 0.18, 0.15, 0.38, 0.25], "other_optical_frequencies_cm-1": [], "highest_polar_longitudinal_frequency_cm-1": 394}, "ground_state": {"method": "r²SCAN+rVV10", "program": "dft", "energy_above_hull_meV_per_atom": 41, "magnetic_order": "none"}, "notes_on_the_results": {"notes": ["The least direct gap is only 0.32 eV in r²SCAN, whose gaps are usually too narrow, so the electronic permittivity and the figures that follow from it may be too large. In our tests r²SCAN's ε∞ was 7% above measurement in GaAs, but 29% in Cu₂O, whose band edge has d states.", "Of the 6.18 that the ions add to the mean permittivity, 0.86 comes from the vibration at 15 cm⁻¹ (kinetic energy 50% Hg, 33% Ag and 10% Te), 0.79 from that at 31 cm⁻¹ (47% Hg and 37% Ag) and 0.76 from that at 102 cm⁻¹ (40% Ag, 30% Te and 12% S). The polar vibrations' mean frequency, weighted by what each adds and taken over inverse squares, is 34 cm⁻¹.", "The lowest optical vibration's kinetic energy is 50% Hg, 33% Ag and 10% Te, and the highest one's 69% S and 31% Ge.", "The lowest frequency is too near zero to tell whether the crystal would distort, since for such a vibration a real one under 20 cm⁻¹ can't be told from an imaginary one.", "With so narrow a gap the electronic permittivity can be far off."], "on_the_method": {"known_error": "In our tests against measurements, in r²SCAN, electronic permittivities over 5, in transition metals' compounds, were typically 16% too high (12 crystals), and static ones under 20 in those compounds were 13% off (10, mostly measured at room temperature)."}}, "run_times": {"this_property": ["r²SCAN+rVV10 finite-difference Γ-point phonons with their ground state, 2 runs (8 atoms): 2.8 min (200 k-points) and 9.2 min (768 k-points) on 16 vCPUs (AMD EPYC).", "r²SCAN DFPT permittivity and Born charges with their ground state (8 atoms, 200 k-points, further k-points of its own for the field's response): 1.9 min on 16 vCPUs (AMD EPYC).", "Together these used 3.7 vCPU-hours."]}}